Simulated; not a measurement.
{"material": "amorphous Si₀.₉Zn₀.₁O₁.₉ on 4H-SiC", "family": "amorphous insulators on GaN and silicon carbide", "design": {"channel": "4H-SiC", "host": "Si", "guest": "Zn", "share": 0.1, "nitrogen": 0}, "what": "one periodic stack of amorphous Si₀.₉Zn₀.₁O₁.₉ and 4H-SiC(0001), with two interfaces", "formula": "Zn4C120H24O84Si154", "method": "Quenched from the melt with the learned potential PET-MAD, and partly relaxed in r²SCAN with the channel's inner planes held. The barriers use this stack's line-up, HSE06 edges for the channel, and dielectric-dependent PBE0 edges for the vibrating glass. The channel is two mirrored halves, whose backs are capped with hydrogen and face each other across a gap.", "check_against_measurements": {"summary": "Barriers for holes were compared with 18 photoemission values from three groups, mostly of simple oxides on GaN. A change of insulator within one group's values was 0.63 eV off, against 1.03 eV for predicting no change, but among the metal oxides alone it was hardly better than predicting no change. Barriers for electrons failed the same check (1.6 eV off, no better than no change), and oxynitrides, the interface's own dipole and the other properties are unchecked.", "properties": {"barrier for holes": {"bar": "missed, with an error in a change of 0.63 eV, where 0.5 was allowed and predicting no change gives 1.03", "least_change_taken_as_resolved": "0.65 eV"}}, "failed": {"barrier for electrons": "an error in a change of 1.63 eV, against a bar of 0.50 and 1.60 for predicting no change"}}, "known_limit": "Against 12 measured cases on GaN and SiC, ten of this method's conduction edges were within about 0.8 eV, as often high as low. MgO's was about 3 eV too low, and that of an oxide of Al and Ti 1.5 eV too high. So a change in the barrier for electrons between insulators was no better than predicting none.", "caveats": ["By our own rule, a cell is partly crystallised if its cations' strongest Bragg peak is over half a perfect crystal's. Glassy ones have 0.15 to 0.4 of it, and some lie between.", "The hybrid's gaps of these glasses can miss those of real films by about 2 eV either way. Silica's is 9.9 eV against a measured 8.9 (Afanas'ev and Stesmans, 2000), and MgO's barriers on GaN are 2.3 eV for holes and 0.1 for electrons, against a measured 1.2 and 2.8 (Supardan and colleagues, 2019)."], "against_photoemission": "This very pair wasn't compared. In the check's SiO₂ on 4H-SiC, the insulator's conduction edge over the channel's valence edge is 0.13 eV above one group's measured value, and the barrier for holes is 0.88 eV above one group's measured value. This design may miss by another amount.", "quench_ps": 13.8, "partly_crystallised": false, "strongest_bragg_peak_of_the_cations": 0.283, "barriers_ev": {"electrons": 2.11, "holes": 3.649}, "r2scan_gap_at_one_k_point_ev": 2.775, "largest_force_left_ev_angstrom": 0.078, "structure_from_learned_potential": {"lattice_angstrom": [[9.228, 5.328, 0.0], [-9.228, 5.328, 0.0], [0.0, 0.0, 46.781]], "sites_fractional": [["Si", 0.0068, 0.5043, 0.585], ["Si", 0.1769, 0.8405, 0.5855], ["Si", 0.9954, 0.0004, 0.5844], ["Si", 0.1589, 0.331, 0.5871], ["Si", 0.3386, 0.6737, 0.587], ["Si", 0.3274, 0.1631, 0.586], ["Si", 0.513, 0.5023, 0.5879], ["Si", 0.6667, 0.8332, 0.5841], ["Si", 0.506, 0.006, 0.5856], ["Si", 0.6657, 0.3334, 0.5847], ["Si", 0.8439, 0.6768, 0.5854], ["Si", 0.8303, 0.1688, 0.5852], ["C", 0.172, 0.6717, 0.5723], ["C", 0.3394, 0.0049, 0.5719], ["C", 0.164, 0.1687, 0.5728], ["C", 0.337, 0.501, 0.5762], ["C", 0.5015, 0.8368, 0.572], ["C", 0.497, 0.3319, 0.5728], ["C", 0.6719, 0.6685, 0.572], ["C", 0.8311, 0.0026, 0.5715], ["C", 0.6679, 0.1702, 0.5712], ["C", 0.8365, 0.504, 0.5735], ["C", 0.0084, 0.8398, 0.5716], ["C", 0.9984, 0.3344, 0.5717], ["Si", 0.1679, 0.6678, 0.532], ["Si", 0.3346, 0.001, 0.5318], ["Si", 0.1662, 0.1673, 0.5322], ["Si", 0.3342, 0.5, 0.5333], ["Si", 0.4997, 0.8339, 0.5318], ["Si", 0.4988, 0.3329, 0.5322], ["Si", 0.6673, 0.6664, 0.5319], ["Si", 0.8328, 0.0006, 0.5315], ["Si", 0.6666, 0.1671, 0.5314], ["Si", 0.8339, 0.5008, 0.5323], ["Si", 0.0016, 0.8344, 0.5317], ["Si", 0.9995, 0.3331, 0.5317], ["C", 0.1667, 0.5, 0.5186], ["C", 0.3333, 0.8333, 0.5186], ["C", 0.1667, 1.0, 0.5186], ["C", 0.3333, 0.3333, 0.5186], ["C", 0.5, 0.6667, 0.5186], ["C", 0.5, 0.1667, 0.5186], ["C", 0.6667, 0.5, 0.5186], ["C", 0.8333, 0.8333, 0.5186], ["C", 0.6667, 1.0, 0.5186], ["C", 0.8333, 0.3333, 0.5186], ["C", 0.0, 0.6667, 0.5186], ["C", 0.0, 0.1667, 0.5186], ["Si", 0.1667, 0.5, 0.4782], ["Si", 0.3333, 0.8333, 0.4782], ["Si", 0.1667, 1.0, 0.4782], ["Si", 0.3333, 0.3333, 0.4782], ["Si", 0.5, 0.6667, 0.4782], ["Si", 0.5, 0.1667, 0.4782], ["Si", 0.6667, 0.5, 0.4782], ["Si", 0.8333, 0.8333, 0.4782], ["Si", 0.6667, 1.0, 0.4782], ["Si", 0.8333, 0.3333, 0.4782], ["Si", 0.0, 0.6667, 0.4782], ["Si", 0.0, 0.1667, 0.4782], ["C", 0.1667, 0.6667, 0.4647], ["C", 0.3333, 0.0, 0.4647], ["C", 0.1667, 0.1667, 0.4647], ["C", 0.3333, 0.5, 0.4647], ["C", 0.5, 0.8333, 0.4647], ["C", 0.5, 0.3333, 0.4647], ["C", 0.6667, 0.6667, 0.4647], ["C", 0.8333, 0.0, 0.4647], ["C", 0.6667, 0.1667, 0.4647], ["C", 0.8333, 0.5, 0.4647], ["C", 0.0, 0.8333, 0.4647], ["C", 0.0, 0.3333, 0.4647], ["Si", 0.1667, 0.6667, 0.4243], ["Si", 0.3333, 0.0, 0.4243], ["Si", 0.1667, 0.1667, 0.4243], ["Si", 0.3333, 0.5, 0.4243], ["Si", 0.5, 0.8333, 0.4243], ["Si", 0.5, 0.3333, 0.4243], ["Si", 0.6667, 0.6667, 0.4243], ["Si", 0.8333, 0.0, 0.4243], ["Si", 0.6667, 0.1667, 0.4243], ["Si", 0.8333, 0.5, 0.4243], ["Si", 0.0, 0.8333, 0.4243], ["Si", 0.0, 0.3333, 0.4243], ["C", 1.0, 0.5, 0.411], ["C", 0.1667, 0.8333, 0.411], ["C", 0.0, 0.0, 0.411], ["C", 0.1667, 0.3333, 0.411], ["C", 0.3333, 0.6667, 0.411], ["C", 0.3333, 0.1667, 0.411], ["C", 0.5, 0.5, 0.411], ["C", 0.6667, 0.8333, 0.411], ["C", 0.5, 1.0, 0.411], ["C", 0.6667, 0.3333, 0.411], ["C", 0.8333, 0.6667, 0.411], ["C", 0.8333, 0.1667, 0.411], ["Si", 1.0, 0.5, 0.3705], ["Si", 0.1667, 0.8333, 0.3705], ["Si", 0.0, 0.0, 0.3705], ["Si", 0.1667, 0.3333, 0.3705], ["Si", 0.3333, 0.6667, 0.3705], ["Si", 0.3333, 0.1667, 0.3705], ["Si", 0.5, 0.5, 0.3705], ["Si", 0.6667, 0.8333, 0.3705], ["Si", 0.5, 1.0, 0.3705], ["Si", 0.6667, 0.3333, 0.3705], ["Si", 0.8333, 0.6667, 0.3705], ["Si", 0.8333, 0.1667, 0.3705], ["C", 0.1667, 0.6667, 0.357], ["C", 0.3333, 0.0, 0.357], ["C", 0.1667, 0.1667, 0.357], ["C", 0.3333, 0.5, 0.357], ["C", 0.5, 0.8333, 0.357], ["C", 0.5, 0.3333, 0.357], ["C", 0.6667, 0.6667, 0.357], ["C", 0.8333, 0.0, 0.357], ["C", 0.6667, 0.1667, 0.357], ["C", 0.8333, 0.5, 0.357], ["C", 0.0, 0.8333, 0.357], ["C", 0.0, 0.3333, 0.357], ["H", 0.1667, 0.6667, 0.3342], ["H", 0.3333, 0.0, 0.3342], ["H", 0.1667, 0.1667, 0.3342], ["H", 0.3333, 0.5, 0.3342], ["H", 0.5, 0.8333, 0.3342], ["H", 0.5, 0.3333, 0.3342], ["H", 0.6667, 0.6667, 0.3342], ["H", 0.8333, 0.0, 0.3342], ["H", 0.6667, 0.1667, 0.3342], ["H", 0.8333, 0.5, 0.3342], ["H", 0.0, 0.8333, 0.3342], ["H", 0.0, 0.3333, 0.3342], ["Si", 0.9929, 0.5006, 0.999], ["Si", 0.1654, 0.8379, 0.9999], ["Si", 0.9987, 0.0014, 0.9998], ["Si", 0.1669, 0.3392, 0.9987], ["Si", 0.3311, 0.6762, 0.9992], ["Si", 0.3303, 0.1673, 0.0013], ["Si", 0.4929, 0.4997, 0.9982], ["Si", 0.6647, 0.8378, 0.9992], ["Si", 0.5035, 0.0017, 0.0002], ["Si", 0.6587, 0.3273, 0.0014], ["Si", 0.8292, 0.6636, 0.9995], ["Si", 0.8285, 0.1636, 0.9997], ["C", 0.1614, 0.6682, 0.0124], ["C", 0.3341, 0.0013, 0.0135], ["C", 0.1641, 0.1704, 0.0134], ["C", 0.3312, 0.506, 0.0125], ["C", 0.4981, 0.834, 0.0141], ["C", 0.4954, 0.3355, 0.0134], ["C", 0.6626, 0.6664, 0.0113], ["C", 0.8334, 0.0001, 0.0136], ["C", 0.6659, 0.1669, 0.0148], ["C", 0.8276, 0.4975, 0.0136], ["C", 0.9965, 0.8329, 0.0131], ["C", 0.9979, 0.3349, 0.0115], ["Si", 0.1658, 0.667, 0.0534], ["Si", 0.3337, 0.0, 0.0538], ["Si", 0.1659, 0.1676, 0.0537], ["Si", 0.3333, 0.5014, 0.0533], ["Si", 0.4996, 0.8333, 0.0539], ["Si", 0.4991, 0.334, 0.0538], ["Si", 0.6657, 0.6666, 0.0529], ["Si", 0.8335, 0.9999, 0.0537], ["Si", 0.6666, 0.1664, 0.0543], ["Si", 0.8326, 0.4995, 0.0538], ["Si", 0.9992, 0.8331, 0.0536], ["Si", 0.9996, 0.3335, 0.053], ["C", 0.1667, 0.5, 0.0672], ["C", 0.3333, 0.8333, 0.0672], ["C", 0.1667, 1.0, 0.0672], ["C", 0.3333, 0.3333, 0.0672], ["C", 0.5, 0.6667, 0.0672], ["C", 0.5, 0.1667, 0.0672], ["C", 0.6667, 0.5, 0.0672], ["C", 0.8333, 0.8333, 0.0672], ["C", 0.6667, 1.0, 0.0672], ["C", 0.8333, 0.3333, 0.0672], ["C", 0.0, 0.6667, 0.0672], ["C", 0.0, 0.1667, 0.0672], ["Si", 0.1667, 0.5, 0.1076], ["Si", 0.3333, 0.8333, 0.1076], ["Si", 0.1667, 1.0, 0.1076], ["Si", 0.3333, 0.3333, 0.1076], ["Si", 0.5, 0.6667, 0.1076], ["Si", 0.5, 0.1667, 0.1076], ["Si", 0.6667, 0.5, 0.1076], ["Si", 0.8333, 0.8333, 0.1076], ["Si", 0.6667, 1.0, 0.1076], ["Si", 0.8333, 0.3333, 0.1076], ["Si", 0.0, 0.6667, 0.1076], ["Si", 0.0, 0.1667, 0.1076], ["C", 0.1667, 0.6667, 0.1211], ["C", 0.3333, 0.0, 0.1211], ["C", 0.1667, 0.1667, 0.1211], ["C", 0.3333, 0.5, 0.1211], ["C", 0.5, 0.8333, 0.1211], ["C", 0.5, 0.3333, 0.1211], ["C", 0.6667, 0.6667, 0.1211], ["C", 0.8333, 0.0, 0.1211], ["C", 0.6667, 0.1667, 0.1211], ["C", 0.8333, 0.5, 0.1211], ["C", 0.0, 0.8333, 0.1211], ["C", 0.0, 0.3333, 0.1211], ["Si", 0.1667, 0.6667, 0.1615], ["Si", 0.3333, 0.0, 0.1615], ["Si", 0.1667, 0.1667, 0.1615], ["Si", 0.3333, 0.5, 0.1615], ["Si", 0.5, 0.8333, 0.1615], ["Si", 0.5, 0.3333, 0.1615], ["Si", 0.6667, 0.6667, 0.1615], ["Si", 0.8333, 0.0, 0.1615], ["Si", 0.6667, 0.1667, 0.1615], ["Si", 0.8333, 0.5, 0.1615], ["Si", 0.0, 0.8333, 0.1615], ["Si", 0.0, 0.3333, 0.1615], ["C", 1.0, 0.5, 0.1748], ["C", 0.1667, 0.8333, 0.1748], ["C", 0.0, 0.0, 0.1748], ["C", 0.1667, 0.3333, 0.1748], ["C", 0.3333, 0.6667, 0.1748], ["C", 0.3333, 0.1667, 0.1748], ["C", 0.5, 0.5, 0.1748], ["C", 0.6667, 0.8333, 0.1748], ["C", 0.5, 1.0, 0.1748], ["C", 0.6667, 0.3333, 0.1748], ["C", 0.8333, 0.6667, 0.1748], ["C", 0.8333, 0.1667, 0.1748], ["Si", 1.0, 0.5, 0.2153], ["Si", 0.1667, 0.8333, 0.2153], ["Si", 0.0, 0.0, 0.2153], ["Si", 0.1667, 0.3333, 0.2153], ["Si", 0.3333, 0.6667, 0.2153], ["Si", 0.3333, 0.1667, 0.2153], ["Si", 0.5, 0.5, 0.2153], ["Si", 0.6667, 0.8333, 0.2153], ["Si", 0.5, 1.0, 0.2153], ["Si", 0.6667, 0.3333, 0.2153], ["Si", 0.8333, 0.6667, 0.2153], ["Si", 0.8333, 0.1667, 0.2153], ["C", 0.1667, 0.6667, 0.2288], ["C", 0.3333, 0.0, 0.2288], ["C", 0.1667, 0.1667, 0.2288], ["C", 0.3333, 0.5, 0.2288], ["C", 0.5, 0.8333, 0.2288], ["C", 0.5, 0.3333, 0.2288], ["C", 0.6667, 0.6667, 0.2288], ["C", 0.8333, 0.0, 0.2288], ["C", 0.6667, 0.1667, 0.2288], ["C", 0.8333, 0.5, 0.2288], ["C", 0.0, 0.8333, 0.2288], ["C", 0.0, 0.3333, 0.2288], ["H", 0.1667, 0.6667, 0.2516], ["H", 0.3333, 0.0, 0.2516], ["H", 0.1667, 0.1667, 0.2516], ["H", 0.3333, 0.5, 0.2516], ["H", 0.5, 0.8333, 0.2516], ["H", 0.5, 0.3333, 0.2516], ["H", 0.6667, 0.6667, 0.2516], ["H", 0.8333, 0.0, 0.2516], ["H", 0.6667, 0.1667, 0.2516], ["H", 0.8333, 0.5, 0.2516], ["H", 0.0, 0.8333, 0.2516], ["H", 0.0, 0.3333, 0.2516], ["Si", 0.3254, 0.4348, 0.9421], ["Si", 0.5822, 0.9087, 0.8377], ["O", 0.337, 0.0567, 0.6697], ["O", 0.2242, 0.4987, 0.6599], ["Si", 0.1698, 0.0083, 0.9525], ["Si", 0.6688, 0.0937, 0.642], ["O", 0.584, 0.6597, 0.7721], ["O", 0.3232, 0.2497, 0.709], ["O", 0.5163, 0.8593, 0.9228], ["Si", 0.4162, 0.2058, 0.688], ["O", 0.6721, 0.2751, 0.8755], ["Si", 0.3275, 0.1941, 0.9066], ["O", 0.0486, 0.8027, 0.8718], ["O", 0.0471, 0.584, 0.8677], ["O", 0.7896, 0.5469, 0.8525], ["O", 0.0257, 0.6413, 0.6872], ["O", 0.0965, 0.161, 0.7747], ["O", 0.3218, 0.699, 0.9645], ["Si", 0.9262, 0.8481, 0.6405], ["O", 0.3441, 0.1837, 0.8714], ["Si", 0.9339, 0.7129, 0.7852], ["O", 0.2748, 0.169, 0.8166], ["O", 0.2, 0.0368, 0.9183], ["O", 0.2461, 0.8533, 0.7216], ["O", 0.8567, 0.9953, 0.7339], ["O", 0.4978, 0.3374, 0.6654], ["O", 0.7867, 0.0056, 0.9203], ["O", 0.3051, 0.76, 0.6757], ["O", 0.7772, 0.5735, 0.7764], ["Si", 0.3573, 0.7246, 0.9304], ["O", 0.9503, 0.3791, 0.6649], ["O", 0.8722, 0.7057, 0.6199], ["O", 0.0359, 0.51, 0.6192], ["O", 0.2436, 0.013, 0.7695], ["O", 0.4669, 0.9392, 0.853], ["Si", 0.3842, 0.2793, 0.8406], ["O", 0.6331, 0.3058, 0.9672], ["O", 0.9291, 0.2351, 0.8674], ["O", 0.2506, 0.7475, 0.9082], ["O", 0.7679, 0.4354, 0.924], ["Zn", 0.5003, 0.0997, 0.8734], ["O", 0.0549, 0.9261, 0.7282], ["O", 0.526, 0.0206, 0.6208], ["Si", 0.7062, 0.3708, 0.8473], ["O", 0.0628, 0.7327, 0.7636], ["O", 0.5702, 0.4631, 0.7341], ["Si", 0.6788, 0.2192, 0.7017], ["O", 0.0755, 0.9147, 0.658], ["O", 0.3286, 0.469, 0.7332], ["O", 0.0238, 0.0032, 0.9647], ["O", 0.6102, 0.7953, 0.8591], ["Zn", 0.6624, 0.862, 0.8966], ["Si", 0.2422, 0.5395, 0.7479], ["Si", 0.9012, 0.8792, 0.7425], ["O", 0.1689, 0.8639, 0.9647], ["O", 0.3699, 0.4209, 0.8437], ["Si", 0.097, 0.7082, 0.8937], ["O", 0.8605, 0.1893, 0.7668], ["O", 0.5611, 0.5055, 0.622], ["O", 0.5491, 0.3218, 0.8322], ["O", 0.6687, 0.1486, 0.9246], ["Si", 0.2328, 0.9936, 0.6422], ["O", 0.4676, 0.4846, 0.9628], ["O", 0.6172, 0.9252, 0.7625], ["Si", 0.7569, 0.055, 0.7465], ["O", 0.8095, 0.1663, 0.6203], ["O", 0.7328, 0.0516, 0.8298], ["Si", 0.657, 0.8188, 0.6528], ["O", 0.6581, 0.8188, 0.6183], ["O", 0.7066, 0.1083, 0.7193], ["O", 0.806, 0.3308, 0.8272], ["O", 0.5219, 0.1914, 0.7107], ["O", 0.6536, 0.3241, 0.6194], ["O", 0.3464, 0.5702, 0.9222], ["Si", 0.1595, 0.8848, 0.7462], ["Si", 0.8914, 0.4825, 0.6791], ["O", 0.8282, 0.6454, 0.9645], ["Si", 0.2422, 0.1543, 0.7825], ["Si", 0.3952, 0.3641, 0.7354], ["Si", 0.9648, 0.6598, 0.8503], ["O", 0.3106, 0.151, 0.9664], ["O", 0.1849, 0.3593, 0.9635], ["Si", 0.6742, 0.5995, 0.7537], ["O", 0.506, 0.6893, 0.6647], ["O", 0.2961, 0.1354, 0.6207], ["Si", 0.5191, 0.7673, 0.7768], ["O", 0.2054, 0.8611, 0.6202], ["O", 0.5122, 0.7918, 0.8112], ["O", 0.4828, 0.2254, 0.9179], ["O", 0.1735, 0.5807, 0.7216], ["O", 0.5248, 0.0026, 0.966], ["O", 0.6648, 0.1956, 0.6669], ["O", 0.6633, 0.8582, 0.9651], ["Si", 0.0761, 0.4165, 0.6415], ["O", 0.9999, 0.2598, 0.8147], ["O", 0.6732, 0.9713, 0.6615], ["Si", 0.8892, 0.5646, 0.9439], ["Si", 0.0209, 0.2592, 0.781], ["Zn", 0.4868, 0.6077, 0.8481], ["Si", 0.6247, 0.4225, 0.6426], ["Si", 0.1868, 0.7098, 0.7016], ["O", 0.355, 0.6869, 0.7649], ["Si", 0.3485, 0.664, 0.6556], ["O", 0.8029, 0.3865, 0.7067], ["O", 0.9134, 0.8533, 0.7774], ["O", 0.1147, 0.3131, 0.6214], ["Zn", 0.828, 0.1833, 0.9001], ["O", 0.3502, 0.6963, 0.6215], ["O", 0.1198, 0.4228, 0.769], ["Si", 0.8666, 0.2208, 0.8362], ["O", 0.8087, 0.1422, 0.9657], ["O", 0.9669, 0.9835, 0.6187], ["O", 0.9927, 0.679, 0.9206], ["O", 0.9882, 0.71, 0.8172], ["Si", 0.6664, 0.002, 0.9469], ["O", 0.7777, 0.7223, 0.731], ["O", 0.371, 0.2925, 0.7667], ["O", 0.778, 0.5074, 0.6597], ["Si", 0.6369, 0.2771, 0.9336], ["O", 0.7971, 0.8109, 0.663], ["O", 0.2993, 0.3205, 0.9166], ["O", 0.977, 0.5074, 0.9639]]}, "structure_after_r2scan": {"lattice_angstrom": [[9.228, 5.328, 0.0], [-9.228, 5.328, 0.0], [0.0, 0.0, 46.781]], "sites_fractional": [["Si", 0.0069, 0.5014, 0.5853], ["Si", 0.1765, 0.8373, 0.5854], ["Si", 0.9956, 0.9976, 0.5846], ["Si", 0.1595, 0.3283, 0.587], ["Si", 0.3387, 0.6704, 0.5871], ["Si", 0.3274, 0.1601, 0.5863], ["Si", 0.5138, 0.4994, 0.5884], ["Si", 0.6667, 0.8301, 0.5841], ["Si", 0.5061, 0.0033, 0.5857], ["Si", 0.6665, 0.3309, 0.5851], ["Si", 0.844, 0.6737, 0.5856], ["Si", 0.8306, 0.1657, 0.5853], ["C", 0.1718, 0.6687, 0.5725], ["C", 0.3394, 0.0024, 0.572], ["C", 0.1644, 0.166, 0.573], ["C", 0.3376, 0.4984, 0.5765], ["C", 0.5017, 0.8342, 0.5722], ["C", 0.4975, 0.3293, 0.5732], ["C", 0.672, 0.6658, 0.5722], ["C", 0.8315, 0.9999, 0.5717], ["C", 0.6683, 0.1679, 0.5714], ["C", 0.8368, 0.5014, 0.5737], ["C", 0.0081, 0.8371, 0.5717], ["C", 0.9986, 0.332, 0.5718], ["Si", 0.1678, 0.6674, 0.5321], ["Si", 0.3348, 0.0006, 0.5319], ["Si", 0.1661, 0.1668, 0.5323], ["Si", 0.3344, 0.4995, 0.5334], ["Si", 0.4997, 0.8336, 0.532], ["Si", 0.4988, 0.3323, 0.5324], ["Si", 0.6674, 0.6659, 0.532], ["Si", 0.8328, 0.0002, 0.5317], ["Si", 0.6667, 0.1667, 0.5316], ["Si", 0.8341, 0.5003, 0.5324], ["Si", 0.0017, 0.834, 0.5318], ["Si", 0.9993, 0.3327, 0.5319], ["C", 0.1667, 0.5, 0.5186], ["C", 0.3333, 0.8333, 0.5186], ["C", 0.1667, 1.0, 0.5186], ["C", 0.3333, 0.3333, 0.5186], ["C", 0.5, 0.6667, 0.5186], ["C", 0.5, 0.1667, 0.5186], ["C", 0.6667, 0.5, 0.5186], ["C", 0.8333, 0.8333, 0.5186], ["C", 0.6667, 1.0, 0.5186], ["C", 0.8333, 0.3333, 0.5186], ["C", 0.0, 0.6667, 0.5186], ["C", 0.0, 0.1667, 0.5186], ["Si", 0.1667, 0.5, 0.4782], ["Si", 0.3333, 0.8333, 0.4782], ["Si", 0.1667, 1.0, 0.4782], ["Si", 0.3333, 0.3333, 0.4782], ["Si", 0.5, 0.6667, 0.4782], ["Si", 0.5, 0.1667, 0.4782], ["Si", 0.6667, 0.5, 0.4782], ["Si", 0.8333, 0.8333, 0.4782], ["Si", 0.6667, 1.0, 0.4782], ["Si", 0.8333, 0.3333, 0.4782], ["Si", 0.0, 0.6667, 0.4782], ["Si", 0.0, 0.1667, 0.4782], ["C", 0.1667, 0.6667, 0.4647], ["C", 0.3333, 0.0, 0.4647], ["C", 0.1667, 0.1667, 0.4647], ["C", 0.3333, 0.5, 0.4647], ["C", 0.5, 0.8333, 0.4647], ["C", 0.5, 0.3333, 0.4647], ["C", 0.6667, 0.6667, 0.4647], ["C", 0.8333, 0.0, 0.4647], ["C", 0.6667, 0.1667, 0.4647], ["C", 0.8333, 0.5, 0.4647], ["C", 0.0, 0.8333, 0.4647], ["C", 0.0, 0.3333, 0.4647], ["Si", 0.1667, 0.6667, 0.4243], ["Si", 0.3333, 0.0, 0.4243], ["Si", 0.1667, 0.1667, 0.4243], ["Si", 0.3333, 0.5, 0.4243], ["Si", 0.5, 0.8333, 0.4243], ["Si", 0.5, 0.3333, 0.4243], ["Si", 0.6667, 0.6667, 0.4243], ["Si", 0.8333, 0.0, 0.4243], ["Si", 0.6667, 0.1667, 0.4243], ["Si", 0.8333, 0.5, 0.4243], ["Si", 0.0, 0.8333, 0.4243], ["Si", 0.0, 0.3333, 0.4243], ["C", 1.0, 0.5, 0.411], ["C", 0.1667, 0.8333, 0.411], ["C", 0.0, 0.0, 0.411], ["C", 0.1667, 0.3333, 0.411], ["C", 0.3333, 0.6667, 0.411], ["C", 0.3333, 0.1667, 0.411], ["C", 0.5, 0.5, 0.411], ["C", 0.6667, 0.8333, 0.411], ["C", 0.5, 1.0, 0.411], ["C", 0.6667, 0.3333, 0.411], ["C", 0.8333, 0.6667, 0.411], ["C", 0.8333, 0.1667, 0.411], ["Si", 1.0, 0.5, 0.3705], ["Si", 0.1667, 0.8333, 0.3705], ["Si", 0.0, 0.0, 0.3705], ["Si", 0.1667, 0.3333, 0.3705], ["Si", 0.3333, 0.6667, 0.3705], ["Si", 0.3333, 0.1667, 0.3705], ["Si", 0.5, 0.5, 0.3705], ["Si", 0.6667, 0.8333, 0.3705], ["Si", 0.5, 1.0, 0.3705], ["Si", 0.6667, 0.3333, 0.3705], ["Si", 0.8333, 0.6667, 0.3705], ["Si", 0.8333, 0.1667, 0.3705], ["C", 0.1667, 0.6667, 0.357], ["C", 0.3333, 0.0, 0.357], ["C", 0.1667, 0.1667, 0.357], ["C", 0.3333, 0.5, 0.357], ["C", 0.5, 0.8333, 0.357], ["C", 0.5, 0.3333, 0.357], ["C", 0.6667, 0.6667, 0.357], ["C", 0.8333, 0.0, 0.357], ["C", 0.6667, 0.1667, 0.357], ["C", 0.8333, 0.5, 0.357], ["C", 0.0, 0.8333, 0.357], ["C", 0.0, 0.3333, 0.357], ["H", 0.1667, 0.6667, 0.3342], ["H", 0.3333, 0.0, 0.3342], ["H", 0.1667, 0.1667, 0.3342], ["H", 0.3333, 0.5, 0.3342], ["H", 0.5, 0.8333, 0.3342], ["H", 0.5, 0.3333, 0.3342], ["H", 0.6667, 0.6667, 0.3342], ["H", 0.8333, 0.0, 0.3342], ["H", 0.6667, 0.1667, 0.3342], ["H", 0.8333, 0.5, 0.3342], ["H", 0.0, 0.8333, 0.3342], ["H", 0.0, 0.3333, 0.3342], ["Si", 0.9924, 0.4974, 0.9993], ["Si", 0.1653, 0.8357, 0.0], ["Si", 0.9986, 0.9993, 0.0002], ["Si", 0.168, 0.3366, 0.9989], ["Si", 0.331, 0.673, 0.9994], ["Si", 0.3302, 0.1647, 0.0014], ["Si", 0.4941, 0.4981, 0.999], ["Si", 0.6647, 0.8343, 0.9999], ["Si", 0.5037, 0.9991, 0.0003], ["Si", 0.6581, 0.3244, 0.0015], ["Si", 0.8297, 0.6616, 0.9997], ["Si", 0.8292, 0.1615, 0.0], ["C", 0.1611, 0.6658, 0.0123], ["C", 0.3346, 0.9992, 0.0135], ["C", 0.1644, 0.1685, 0.0135], ["C", 0.3316, 0.5039, 0.0126], ["C", 0.4978, 0.8315, 0.0142], ["C", 0.4956, 0.3332, 0.0134], ["C", 0.6636, 0.6645, 0.0116], ["C", 0.8333, 0.998, 0.0138], ["C", 0.6663, 0.165, 0.0148], ["C", 0.827, 0.4949, 0.0136], ["C", 0.9962, 0.8306, 0.0132], ["C", 0.9986, 0.3327, 0.0115], ["Si", 0.1656, 0.6666, 0.0534], ["Si", 0.334, 0.9996, 0.0538], ["Si", 0.1659, 0.1673, 0.0538], ["Si", 0.3332, 0.5011, 0.0533], ["Si", 0.4995, 0.8328, 0.0539], ["Si", 0.4989, 0.3334, 0.0539], ["Si", 0.6659, 0.6662, 0.0531], ["Si", 0.8336, 0.9996, 0.0538], ["Si", 0.6667, 0.1661, 0.0543], ["Si", 0.8323, 0.4989, 0.0538], ["Si", 0.999, 0.8326, 0.0536], ["Si", 0.9998, 0.3331, 0.0531], ["C", 0.1667, 0.5, 0.0672], ["C", 0.3333, 0.8333, 0.0672], ["C", 0.1667, 1.0, 0.0672], ["C", 0.3333, 0.3333, 0.0672], ["C", 0.5, 0.6667, 0.0672], ["C", 0.5, 0.1667, 0.0672], ["C", 0.6667, 0.5, 0.0672], ["C", 0.8333, 0.8333, 0.0672], ["C", 0.6667, 1.0, 0.0672], ["C", 0.8333, 0.3333, 0.0672], ["C", 0.0, 0.6667, 0.0672], ["C", 0.0, 0.1667, 0.0672], ["Si", 0.1667, 0.5, 0.1076], ["Si", 0.3333, 0.8333, 0.1076], ["Si", 0.1667, 1.0, 0.1076], ["Si", 0.3333, 0.3333, 0.1076], ["Si", 0.5, 0.6667, 0.1076], ["Si", 0.5, 0.1667, 0.1076], ["Si", 0.6667, 0.5, 0.1076], ["Si", 0.8333, 0.8333, 0.1076], ["Si", 0.6667, 1.0, 0.1076], ["Si", 0.8333, 0.3333, 0.1076], ["Si", 0.0, 0.6667, 0.1076], ["Si", 0.0, 0.1667, 0.1076], ["C", 0.1667, 0.6667, 0.1211], ["C", 0.3333, 0.0, 0.1211], ["C", 0.1667, 0.1667, 0.1211], ["C", 0.3333, 0.5, 0.1211], ["C", 0.5, 0.8333, 0.1211], ["C", 0.5, 0.3333, 0.1211], ["C", 0.6667, 0.6667, 0.1211], ["C", 0.8333, 0.0, 0.1211], ["C", 0.6667, 0.1667, 0.1211], ["C", 0.8333, 0.5, 0.1211], ["C", 0.0, 0.8333, 0.1211], ["C", 0.0, 0.3333, 0.1211], ["Si", 0.1667, 0.6667, 0.1615], ["Si", 0.3333, 0.0, 0.1615], ["Si", 0.1667, 0.1667, 0.1615], ["Si", 0.3333, 0.5, 0.1615], ["Si", 0.5, 0.8333, 0.1615], ["Si", 0.5, 0.3333, 0.1615], ["Si", 0.6667, 0.6667, 0.1615], ["Si", 0.8333, 0.0, 0.1615], ["Si", 0.6667, 0.1667, 0.1615], ["Si", 0.8333, 0.5, 0.1615], ["Si", 0.0, 0.8333, 0.1615], ["Si", 0.0, 0.3333, 0.1615], ["C", 1.0, 0.5, 0.1748], ["C", 0.1667, 0.8333, 0.1748], ["C", 0.0, 0.0, 0.1748], ["C", 0.1667, 0.3333, 0.1748], ["C", 0.3333, 0.6667, 0.1748], ["C", 0.3333, 0.1667, 0.1748], ["C", 0.5, 0.5, 0.1748], ["C", 0.6667, 0.8333, 0.1748], ["C", 0.5, 1.0, 0.1748], ["C", 0.6667, 0.3333, 0.1748], ["C", 0.8333, 0.6667, 0.1748], ["C", 0.8333, 0.1667, 0.1748], ["Si", 1.0, 0.5, 0.2153], ["Si", 0.1667, 0.8333, 0.2153], ["Si", 0.0, 0.0, 0.2153], ["Si", 0.1667, 0.3333, 0.2153], ["Si", 0.3333, 0.6667, 0.2153], ["Si", 0.3333, 0.1667, 0.2153], ["Si", 0.5, 0.5, 0.2153], ["Si", 0.6667, 0.8333, 0.2153], ["Si", 0.5, 1.0, 0.2153], ["Si", 0.6667, 0.3333, 0.2153], ["Si", 0.8333, 0.6667, 0.2153], ["Si", 0.8333, 0.1667, 0.2153], ["C", 0.1667, 0.6667, 0.2288], ["C", 0.3333, 0.0, 0.2288], ["C", 0.1667, 0.1667, 0.2288], ["C", 0.3333, 0.5, 0.2288], ["C", 0.5, 0.8333, 0.2288], ["C", 0.5, 0.3333, 0.2288], ["C", 0.6667, 0.6667, 0.2288], ["C", 0.8333, 0.0, 0.2288], ["C", 0.6667, 0.1667, 0.2288], ["C", 0.8333, 0.5, 0.2288], ["C", 0.0, 0.8333, 0.2288], ["C", 0.0, 0.3333, 0.2288], ["H", 0.1667, 0.6667, 0.2516], ["H", 0.3333, 0.0, 0.2516], ["H", 0.1667, 0.1667, 0.2516], ["H", 0.3333, 0.5, 0.2516], ["H", 0.5, 0.8333, 0.2516], ["H", 0.5, 0.3333, 0.2516], ["H", 0.6667, 0.6667, 0.2516], ["H", 0.8333, 0.0, 0.2516], ["H", 0.6667, 0.1667, 0.2516], ["H", 0.8333, 0.5, 0.2516], ["H", 0.0, 0.8333, 0.2516], ["H", 0.0, 0.3333, 0.2516], ["Si", 0.3316, 0.4303, 0.9427], ["Si", 0.609, 0.8919, 0.8404], ["O", 0.3393, 0.0469, 0.6696], ["O", 0.2249, 0.4906, 0.6599], ["Si", 0.1679, 0.0053, 0.9527], ["Si", 0.6694, 0.0861, 0.6419], ["O", 0.5935, 0.6451, 0.7734], ["O", 0.3276, 0.2354, 0.7098], ["O", 0.5168, 0.8538, 0.9227], ["Si", 0.4207, 0.1941, 0.6882], ["O", 0.6861, 0.2591, 0.8772], ["Si", 0.3284, 0.1842, 0.906], ["O", 0.047, 0.7832, 0.8713], ["O", 0.047, 0.5645, 0.8692], ["O", 0.7907, 0.5224, 0.8524], ["O", 0.0287, 0.628, 0.6895], ["O", 0.0995, 0.1397, 0.7754], ["O", 0.3221, 0.6947, 0.9646], ["Si", 0.9278, 0.8432, 0.6406], ["O", 0.3356, 0.1793, 0.8717], ["Si", 0.9394, 0.6926, 0.7856], ["O", 0.2793, 0.1495, 0.817], ["O", 0.1958, 0.0317, 0.9185], ["O", 0.2538, 0.8407, 0.7225], ["O", 0.8556, 0.9732, 0.7349], ["O", 0.5027, 0.3287, 0.6663], ["O", 0.7854, 0.9939, 0.9209], ["O", 0.3073, 0.7499, 0.6762], ["O", 0.782, 0.5538, 0.7773], ["Si", 0.3579, 0.7174, 0.9307], ["O", 0.9529, 0.3711, 0.6653], ["O", 0.8728, 0.7003, 0.6202], ["O", 0.0365, 0.5049, 0.6197], ["O", 0.2496, 0.9949, 0.7705], ["O", 0.5064, 0.9248, 0.8599], ["Si", 0.3895, 0.2616, 0.8406], ["O", 0.6276, 0.2952, 0.9674], ["O", 0.9456, 0.2264, 0.8686], ["O", 0.2514, 0.7405, 0.9085], ["O", 0.7605, 0.4298, 0.9248], ["Zn", 0.5438, 0.0684, 0.8867], ["O", 0.0601, 0.9111, 0.7294], ["O", 0.5264, 0.0167, 0.621], ["Si", 0.7089, 0.344, 0.848], ["O", 0.0685, 0.7149, 0.764], ["O", 0.5765, 0.4442, 0.7354], ["Si", 0.6826, 0.2057, 0.7024], ["O", 0.0767, 0.9086, 0.6583], ["O", 0.3413, 0.459, 0.7343], ["O", 0.0228, 0.0011, 0.965], ["O", 0.64, 0.7757, 0.8603], ["Zn", 0.662, 0.8399, 0.8983], ["Si", 0.2509, 0.5249, 0.749], ["Si", 0.9052, 0.861, 0.7435], ["O", 0.1674, 0.8611, 0.9648], ["O", 0.3874, 0.4114, 0.8404], ["Si", 0.0962, 0.6936, 0.8939], ["O", 0.8643, 0.1672, 0.7685], ["O", 0.5631, 0.5002, 0.6227], ["O", 0.5523, 0.2941, 0.8335], ["O", 0.6737, 0.1417, 0.9247], ["Si", 0.2335, 0.9875, 0.6422], ["O", 0.473, 0.4847, 0.9636], ["O", 0.6187, 0.9077, 0.7636], ["Si", 0.7592, 0.0371, 0.7475], ["O", 0.8101, 0.1599, 0.6205], ["O", 0.7576, 0.0329, 0.8312], ["Si", 0.6572, 0.811, 0.6527], ["O", 0.6581, 0.8132, 0.6183], ["O", 0.7119, 0.0966, 0.7206], ["O", 0.8102, 0.3057, 0.828], ["O", 0.5241, 0.1749, 0.7109], ["O", 0.6567, 0.3204, 0.6199], ["O", 0.3495, 0.5642, 0.9227], ["Si", 0.165, 0.8688, 0.747], ["Si", 0.8928, 0.472, 0.6801], ["O", 0.8289, 0.6422, 0.9646], ["Si", 0.2468, 0.1359, 0.7832], ["Si", 0.4014, 0.3486, 0.7362], ["Si", 0.9646, 0.6369, 0.8506], ["O", 0.3093, 0.1471, 0.9665], ["O", 0.1887, 0.3551, 0.9634], ["Si", 0.6802, 0.5815, 0.7547], ["O", 0.507, 0.6799, 0.6647], ["O", 0.2956, 0.1302, 0.621], ["Si", 0.5268, 0.7509, 0.7787], ["O", 0.2053, 0.8553, 0.6203], ["O", 0.5298, 0.7791, 0.8134], ["O", 0.4804, 0.1987, 0.9171], ["O", 0.1872, 0.5718, 0.7226], ["O", 0.528, 0.998, 0.9661], ["O", 0.67, 0.1873, 0.6675], ["O", 0.6638, 0.8517, 0.9657], ["Si", 0.0765, 0.4099, 0.6414], ["O", 0.015, 0.2506, 0.8154], ["O", 0.6706, 0.962, 0.6615], ["Si", 0.8864, 0.5577, 0.9443], ["Si", 0.0273, 0.2409, 0.7815], ["Zn", 0.5173, 0.5933, 0.8463], ["Si", 0.6279, 0.4176, 0.6432], ["Si", 0.1925, 0.6971, 0.7025], ["O", 0.3601, 0.666, 0.7681], ["Si", 0.3497, 0.6553, 0.6554], ["O", 0.8054, 0.3734, 0.7076], ["O", 0.9186, 0.8334, 0.7782], ["O", 0.1149, 0.3073, 0.6213], ["Zn", 0.8466, 0.1742, 0.9014], ["O", 0.3506, 0.6909, 0.6218], ["O", 0.1241, 0.4021, 0.7684], ["Si", 0.8818, 0.2059, 0.8372], ["O", 0.8105, 0.1372, 0.966], ["O", 0.968, 0.9788, 0.6191], ["O", 0.9924, 0.667, 0.9207], ["O", 0.993, 0.6862, 0.8175], ["Si", 0.6696, 0.995, 0.9478], ["O", 0.7845, 0.703, 0.7318], ["O", 0.3741, 0.2752, 0.7673], ["O", 0.7806, 0.5005, 0.661], ["Si", 0.6357, 0.2683, 0.9339], ["O", 0.7984, 0.8057, 0.663], ["O", 0.3191, 0.3196, 0.9179], ["O", 0.9719, 0.4981, 0.9642]]}, "definitions": "The barrier for holes is the channel's valence edge less the insulator's, and that for electrons is the insulator's conduction edge less the channel's. By our own rule, the glass's valence edge passes over one filled level for every 20 anions, which in oxides usually puts it 0.2 to 0.7 eV under the highest, and with nitrogen can put it further. Its conduction edge passes over up to as many empty levels that are spread over fewer than ten atoms.", "run_times": ["r²SCAN and HSE06 on the channel's crystal (8 atoms): 8 s on 16 vCPUs (Intel Xeon).", "melt, quench and vibrations of the glass with PET-MAD, 6 runs (116 atoms): 1,247 to 2,965 s each on 4 vCPUs (AMD EPYC, Intel Xeon).", "r²SCAN relaxation of the glass in the DFT code, 6 runs (116 atoms): 167 to 259 s each on 16 vCPUs (AMD EPYC, Intel Xeon).", "levels of the glass in the DFT code, once with HSE06 and twice with dielectric-dependent PBE0, 6 runs (116 atoms): 216 to 389 s each on 16 vCPUs (AMD EPYC, Intel Xeon).", "melt and quench of the insulator on the channel with PET-MAD, 10 runs (290 atoms): 1,285 to 1,750 s each on 16 vCPUs (AMD EPYC).", "r²SCAN relaxation of the stack in the DFT code, 10 runs (386 atoms): 127 to 321 s each on 16 vCPUs (AMD EPYC, Intel Xeon)."]}